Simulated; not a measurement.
{"title": "Selective deposition: a molecule's loss from a full layer of SiMe₂(NMe₂)₂ [bis(dimethylamino)dimethylsilane] on methylated amorphous SiO₂ (a model of SiOCH), with 2.8 Si–CH₃ and 1.4 OH per nm², by heat", "notation": "A star marks what is bound to the surface. Where an atom or a bond is called the face's, it may be the layer's.", "scope": "Only a few sorts of loss were searched, and “the by-product” is whatever leaves the layer. The molecule's going back as it came isn't among them. A step that takes a proton of the face's was tried only for a molecule with one nearby. No other isomer of what leaves was searched.", "series": [{"series": "Selective deposition: a molecule's loss from a layer of SiMe₂(NMe₂)₂ [bis(dimethylamino)dimethylsilane] on each surface, by heat", "what_changes": "the surface"}, {"series": "Selective deposition: a molecule's loss from a layer of each inhibitor on methylated amorphous SiO₂ (a model of SiOCH), with 2.8 Si–CH₃ and 1.4 OH per nm², by heat", "what_changes": "the inhibitor"}], "method": {"slab": "The slab was cut from a glass that the learned potential PET-MAD-S 1.6 quenched from the melt, and that r²SCAN+rVV10 relaxed to zero stress. Its lower part is held, and the cut bonds there are capped with H or OH. That potential chose which silanols to condense, and CH₃ then took the place of four of the six OH that were left. One OH lies in the open, and the other is sheltered, on a Si that also bears a CH₃. r²SCAN+rVV10 relaxed that, and found none of a learned potential's annealed forms lower. It carries a layer of SiC₄H₁₂N from SiMe₂(NMe₂)₂, held by Si–O bonds, in place of some of the face's H (SiMe₂(NMe₂)₂ + H* → SiC₄H₁₂N* + C₂H₇N), with 1 in the cell, or 0.7 per nm². Learned potentials proposed that packing, and it's full by our own criterion. For each sort of loss up to three molecules were tried, from the half that the potential finds better held (or the nearest pairs, for a disulfide), and the easiest is given. A weaker one may go sooner, and the last ones later. For this record DFT relaxed all but the 34 held atoms of the slab's 126 (Si₃₀C₈H₃₁NO₅₆), in a periodic cell of 12.05 by 12.04 Å at 91° (1.45 nm²) that is 30 Å high.", "dft": "Plane-wave PAW DFT in our DFT code, with a cutoff of 540 eV (around which the plane waves fade out), the Γ point alone, Gaussian smearing of 0.01 eV and a dipole correction. Each gas is one molecule in a box, at the same cutoff. Structures were converged on r²SCAN+rVV10's own forces, to 0.03 eV/Å unless a doubt says otherwise, by our optimiser, in which a learned potential only chooses the next point. Each energy is then a single point with a search for lower electronic states, magnetic ones included. The values in HSE06-D3(BJ), optB88-vdW, rev-vdW-DF2 and ωB97M-V are such single points on r²SCAN+rVV10's structures, and not those methods' own minima or saddles. VASP 6.6.1 repeated r²SCAN+rVV10's single points, with its own PAW datasets and a cutoff of 600 eV.", "search_for_reactions": "The sorts of reaction were chosen by rule, from the molecule's groups and the face's sites. Each was searched with the potential PET-MAD (PET-MAD-S 1.6, learned from r²SCAN without spin), with D3(BJ) added, from many conformers at a few sites of each kind, by climbing from half-made bonds and by driving them. DFT followed the likeliest paths of the likeliest sorts, going by their tops and by how firmly their products are held. A product is its own path's, and a lower one may lie at another site. No barrier was searched for between the layer and a path's own start. A lower path, or another reaction altogether, may exist.", "warnings": "The optimiser's points go through the program's interface for dynamics, which can warn of a trajectory's energy whenever the search jumps to an unrelated structure. A real change of electronic state at a given structure shows against its single point, and is then listed as a doubt.", "states": "All of these are r²SCAN+rVV10's, unless a key names another method. An atom's number is its place in the cell, and a bonded neighbour is any atom within about 1.3 times the sum of the covalent radii, which at a saddle can be a mere contact. Energies count from the surface before the step, with any arriving gas far away. An imaginary wavenumber is from DFT's curvature along a direction that the optimiser's model gave, so its size is a lower limit. A slab's gap and edges are those of the whole thin slab at its k-points, surface states and underside included, so they aren't the material's own. Where a molecule has no bound empty level, its LUMO is a state of its box. The dipole is the whole cell's, and is positive where its positive end is on top. Positions are those of the molecule and the atoms that hold it, with the vacuum along +z."}, "known_errors": ["This method's transition states missed our check against measurements: r²SCAN+rVV10 put 18 of 19, mostly of small molecules on silicon and metals, lower against the gas than experiments do, and was off by 0.38 eV on average (76% of their mean size, or 3.7 decades in a rate at 250 °C), and rev-vdW-DF2 by 0.30 eV (59%). A second check judged r²SCAN+rVV10's mean errors by pass marks that we fixed beforehand. Its measurements are mostly of small molecules, and its desorptions mostly of weakly bound ones, near 200 K. The 55 free-energy barriers to desorption from metals were 22% off, mostly too high, which passes, but is no better than guessing one value for all (rev-vdW-DF2 was 30% off, mostly too low, and misses). Without Au and Ag r²SCAN+rVV10's error is 32%, which would miss. The 31 on bare oxides and graphite were 18% off, which passes (rev-vdW-DF2 was 29% off, and misses). The 20 prefactors of desorption were 1.5 decades off, mostly too high, which only just passes, but is no better than guessing one value for all. The 16 free-energy barriers to a first reaction on metals were 26% off, mostly too low, which misses (rev-vdW-DF2 was 26% off, mostly too low, and misses). The 14 free-energy barriers to a layer's decomposition on metals were 51% off, mostly too high, which misses, and is no better than guessing one value for all (rev-vdW-DF2 was 50% off, and misses). The worst was four times too high, in a perfect layer that left its fragments no free site, and 3 more layers gave no value. The 10 chances that a precursor reacts at a collision were 4.2 decades off, too high in 8, which misses, and is no better than guessing one value for all (rev-vdW-DF2 was 4.0 decades off, too high in 8, and misses). About half of those references are our estimates from the dose that saturates a face, whereas the calculation is for its best site. The 12 chances that H₂ or CH₄ reacts at a collision with a metal were 1.6 decades off, too high in 12, which passes (rev-vdW-DF2 was 1.0 decades off, too high in 10, and passes). The 43 full layers' densities were 27% off, which misses. On metals the outcome was right for 42 of 43 molecules that react on heating, and 18 of 27 that leave whole, which misses. Another 5 of its slowest cases hadn't ended. No rate was checked for a precursor of Mo, Ru or Hf, on a native oxide, or for any precursor on a layer.", "Outside the rates, energies are electronic ones, extrapolated to no smearing, with no zero-point, thermal or entropy terms and no spin–orbit coupling. They hold for this slab and coverage, and the slab's size wasn't varied for this case.", "The layer is one small, perfect patch, and its neighbours' rearranging adds noise to every energy. A molecule beside a gap, a step or an earlier loss may go much sooner. One that has made further bonds to the face or to its neighbours, which this layer leaves out, may go much later.", "These are calculated steps on ideal slabs, and no forecast of whether or where a film grows, even where the methods agree. A rule that we built on such steps called 22 of 50 published cases of selective deposition rightly (44%), where always saying “no selectivity” gets 25.", "The SiOCH slab may not be in its lowest form. "], "doubts": ["This is one patch of 1.5 nm² of one glass, whose sites differ from each other and from other patches'. It has strained small rings, and hollows about 5 Å deep. Its methyls are all on top, where a real low-k film also has them inside, and often pores."], "reactions": [{"sort": "leaving with a proton of the face's", "equation": "C₄H₁₂NOSi* + H* → C₄H₁₃NOSi", "reacting_bonds": {"where_the_path's_search_began": "with the proton of an OH bonded to one Si, for the first molecule that was tried", "bonds_to_form": ["H108–O106", "O107–Si71"], "bonds_to_break": ["O107–H108", "O106–Si71"]}, "outcome": "One saddle was found on the path. After that the atoms had to be dragged into the product's bonding, and fell out of it when they were let go, so the path's end is no minimum. The path's end lies 3.29 eV above the saddle.", "doubts": ["Some of these results are doubtful; see the notes after them."], "notes": ["Where two minima follow each other on the path, the saddle between them wasn't located. They can differ in conformation or in bonding."], "states": [{"state": "the path's start", "is": "a minimum", "energy_eV": 0.31, "lengths_Å": {"H108–O106": 3.34, "O107–Si71": 3.62, "O107–H108": 0.96, "O106–Si71": 1.6}}, {"state": "the saddle", "is": "a saddle", "energy_eV": 2.52, "lengths_Å": {"H108–O106": 1.04, "O107–Si71": 3.07, "O107–H108": 1.78, "O106–Si71": 1.75}, "angles_deg": {"O107–H108–O106": 155, "Si71–O106–H108": 98, "H108–O107–Si71": 44, "O106–Si71–O107": 63}, "imaginary_wavenumber_per_cm": 104, "bonded_neighbours_Å": {"Si71": "O78 1.58, O65 1.58, O66 1.62, O106 1.75", "O106": "H108 1.04, Si71 1.75, Si109 1.76", "O107": "Si72 1.63, Si74 2.16", "H108": "O106 1.04"}, "bader_charges_e": {"Si71": 3.34, "O106": -1.56, "O107": -1.6, "H108": 0.66}, "gap_eV": {"r²SCAN+rVV10": 4.91, "HSE06-D3(BJ)": 5.67}, "dipole_e_Å": 0.61, "other_bonds_since_the_reactants": "Si74–O107 formed"}, {"state": "intermediate 1", "is": "a minimum", "energy_eV": 2.35, "lengths_Å": {"H108–O106": 0.97, "O107–Si71": 3.37, "O107–H108": 3.62, "O106–Si71": 1.76}, "other_bonds_since_the_reactants": "Si74–O107 formed"}, {"state": "the path's end", "is": "no minimum, but the point to which the atoms were dragged", "energy_eV": 5.81, "lengths_Å": {"H108–O106": 0.96, "O107–Si71": 2.24, "O107–H108": 3.59, "O106–Si71": 3.02}, "bonded_neighbours_Å": {"Si71": "O78 1.57, O65 1.59, O66 1.66, O107 2.24", "O106": "H108 0.96, Si109 1.68", "O107": "Si72 1.70, Si74 1.94, Si71 2.24", "H108": "O106 0.96"}, "bader_charges_e": {"Si71": 3.23, "O106": -1.45, "O107": -1.63, "H108": 0.6}, "gap_eV": {"r²SCAN+rVV10": 3.37, "HSE06-D3(BJ)": 4.32}, "dipole_e_Å": 0.05, "other_bonds_since_the_reactants": "Si74–O107 formed"}, {"state": "the leaving gas", "is": "a molecule of SiC₄H₁₃NO", "lengths_Å": {"H108–O106": 0.96}, "bonded_neighbours_Å": {"O106": "H108 0.96, Si109 1.65", "H108": "O106 0.96"}, "bader_charges_e": {"O106": -1.43, "H108": 0.58}, "homo_lumo_gap_eV": {"r²SCAN+rVV10": 4.88, "HSE06-D3(BJ)": 5.26}}], "notes_on_the_results": {"doubts": ["The surface after the step isn't the equation's product, since O107–Si71 parted again as it relaxed."]}}], "rates": {"about": "Rates are by transition-state theory, from each named method's energies on r²SCAN+rVV10's structures, with a value for each temperature. The spread is the range of the methods' logarithms. rev-vdW-DF2 and optB88-vdW are close kin, so their agreement shows little. Gases are ideal, with their translation, rigid rotation, symmetry number and spin. Every site is taken to cover 0.2 nm², to match the calculated one, to ignore its neighbours and to trap each molecule that strikes it while it's empty. Desorption follows from that by detailed balance. “At once” marks a constant over kT/h, about 10¹³ s⁻¹, where this theory fails and no spread is given. A reaction's rate is how fast an unreacted site is converted for good, if that were its only reaction. A layer's group that leaves as a molecule counts as lost only once it's in the gas. Tunnelling, other conformers and a weakly bound molecule's free gliding are left out, so the spread isn't the whole error. These are single steps on an ideal face, and not rates of growth.", "celsius": [150, 250, 350, 450], "reactions": [{"equation": "C₄H₁₂NOSi* + H* → C₄H₁₃NOSi", "note": "No path was found, so it has no rate."}]}, "run_times": ["r²SCAN+rVV10 relaxation in our DFT code, with the learned potential PET-MAD choosing the steps, 2 runs (106 to 126 atoms): 54 to 139 s each on 16 vCPUs (AMD EPYC).", "r²SCAN+rVV10 single point in our DFT code, with a search for lower electronic states, 6 runs (106 to 126 atoms): 67 to 162 s each on 16 vCPUs (AMD EPYC, Intel Xeon).", "search for the step's paths with the learned potential PET-MAD and D3(BJ) (126 atoms): 5,606 s on 32 vCPUs (Intel Xeon).", "r²SCAN+rVV10 search for saddles and their ends in our DFT code, with the learned potential PET-MAD choosing the steps (126 atoms): 3,017 s on 16 vCPUs (AMD EPYC).", "r²SCAN+rVV10 relaxation of a molecule in our DFT code, with the learned potential PET-MAD choosing the steps (20 atoms): 48 s on 8 vCPUs (AMD EPYC).", "r²SCAN+rVV10 single point of a molecule in our DFT code, with a search for lower electronic states (20 atoms): 45 s on 8 vCPUs (AMD EPYC).", "rev-vdW-DF2 single point in our DFT code, with a search for lower electronic states, 2 runs (126 atoms): 51 to 82 s each on 16 vCPUs (AMD EPYC).", "optB88-vdW single point in our DFT code, with a search for lower electronic states, 2 runs (126 atoms): 71 to 75 s each on 16 vCPUs (AMD EPYC).", "HSE06-D3(BJ) single point in our DFT code, with a search for lower electronic states, 2 runs (126 atoms): 13 to 15 s each on one H200.", "ωB97M-V single point in our DFT code, with a search for lower electronic states, 2 runs (126 atoms): 25 to 26 s each on one H200.", "search for the lowest product with the learned potential PET-MAD and D3(BJ) (126 atoms): 305 s on 32 vCPUs (AMD EPYC).", "rev-vdW-DF2 single point of a molecule in our DFT code, with a search for lower electronic states (20 atoms): 38 s on 8 vCPUs (AMD EPYC).", "optB88-vdW single point of a molecule in our DFT code, with a search for lower electronic states (20 atoms): 38 s on 8 vCPUs (AMD EPYC).", "HSE06-D3(BJ) single point of a molecule in our DFT code, with a search for lower electronic states (20 atoms): 16 s on one H200.", "ωB97M-V single point of a molecule in our DFT code, with a search for lower electronic states (20 atoms): 15 s on one H200.", "rev-vdW-DF2 single points on 2 structures in our DFT code, with a search for lower electronic states (126 atoms): 107 s on 16 vCPUs (AMD EPYC).", "optB88-vdW single points on 2 structures in our DFT code, with a search for lower electronic states (126 atoms): 95 s on 16 vCPUs (AMD EPYC).", "HSE06-D3(BJ) single points on 2 structures in our DFT code, with a search for lower electronic states (126 atoms): 31 s on one H200.", "ωB97M-V single points on 2 structures in our DFT code, with a search for lower electronic states (126 atoms): 50 s on one H200."]}